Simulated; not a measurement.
{"formula": "Ca2FeAlPO3", "space_group": "P4/nmm", "property": "orbital make-up of the electronic states", "method": {"name": "r²SCAN, with Löwdin's projections of the states", "program": "our DFT code", "known_error": "In our tests on 61 crystals, our DFT code and VASP agreed within 0.05 eV on a centre and 1 point on a share nine times in ten, but another choice of orbitals often changes a share by 10 to 60% of itself, and typically moves a centre by 0.1 eV, or by 0.3 for an early metal's d and 0.7 for a metal's p."}, "notes": ["Our DFT code projects the states on free atoms' orbitals, made orthogonal by Löwdin's method, and our own script averages over energy, so counts and shares are approximate.", "A shell's centre is the mean energy of the middle 80% of its filled states, over all its element's atoms, and its marks are the means around their 10% and 90% points. Its count includes its share of the bonds, so a formally empty shell has one too.", "What a shell has below the lowest energy that is counted, as in the 2s bands of N, O and F, is left out, so its count can be short.", "Energies are from the Fermi level, and states are counted down to −12 eV. A shell may have gaps between its marks, so its centre is a mean and needn't be a level. Weight in a distant band can pull a mark far out, and the centre too.", "Densities of states are of both spins, and are converged to about 5%, except beside narrow peaks and in dips. Those at the Fermi level are averaged over about 0.1 eV, so beside a steep edge they take in its tail.", "The rest of the states lies in shells that aren't named, such as most elements' outer s, or in no orbital, as between the atoms. Most metals' empty p shells aren't projected on, so their neighbours' counts and shares take in part of that weight.", "The empty d shell of Ca is projected on for the shares, and not for the counts.", "The d shell of Ca is wide enough to take in part of the neighbours' states, so its weight at the Fermi level can be too high.", "The remaining notes are on the crystal's structure and ground state.", "In square sheets of Fe in tetrahedra, r²SCAN gives moments that are too large, and often a gap. Real crystals with such sheets are mostly metals, with smaller moments or, as in FeSe and LiFeAs, no magnetic order.", "r²SCAN can give a metal moments that are too large, or that the real one lacks, and can choose the wrong order."], "caution": "The crystal's structure or ground state is in some doubt; see the notes after the results.", "values": {"filled_shells": {"Fe 3d": {"electrons_per_atom": 6.9, "centre_eV": -2.75, "lower_mark_eV": -5.1, "upper_mark_eV": -0.7}, "Al 3p": {"electrons_per_atom": 0.7, "centre_eV": -6.09, "lower_mark_eV": -7.8, "upper_mark_eV": -4.2}, "P 3p": {"electrons_per_atom": 4.2, "centre_eV": -3.96, "lower_mark_eV": -5.9, "upper_mark_eV": -1.4}, "O 2p": {"electrons_per_atom": 5.3, "centre_eV": -4.58, "lower_mark_eV": -6.9, "upper_mark_eV": -3.1}}, "states_at_the_fermi_level_per_eV_per_atom": 0.014, "mean_states_per_eV_per_atom_in_ranges_from_the_fermi_level": {"−1.5 to 0 eV": 0.22, "−0.3 to 0 eV": 0.055, "0 to 0.3 eV": 0.098, "0 to 1.5 eV": 0.2}, "shares_at_the_fermi_level_percent": {"Fe 3d": 79, "P 3p": 6, "Ca 3d": 5, "O 2p": 1, "the rest": 9}, "states_at_the_fermi_level_per_eV_per_atom_of_its_element": {"Ca 3d": 0.003, "Fe 3d": 0.088, "Al 3p": 0.0, "P 3p": 0.007, "O 2p": 0.0}}, "structure": {"origin_choice": 2, "cell": {"a": 3.694, "c": 15}, "sites": [["Ca", "2c", 0.25, 0.25, 0.1929], ["Ca", "2c", 0.25, 0.25, 0.4169], ["Fe", "2a", 0.75, 0.25, 0], ["Al", "2c", 0.25, 0.25, 0.6869], ["P", "2c", 0.25, 0.25, 0.9121], ["O", "2c", 0.25, 0.25, 0.5673], ["O", "4f", 0.75, 0.25, 0.2919]], "relaxed_in": "r²SCAN", "starting_structure": "a calculated one from the Materials Cloud three-dimensional crystals database, as copied in the data set Massive Atomic Diversity"}, "ground_state": {"method": "r²SCAN", "program": "our DFT code", "energy_above_hull_meV_per_atom": 0, "magnetic_order": "antiferromagnetic"}, "notes_on_the_results": {"notes": ["Within 1.5 eV of the Fermi level the density of states, per eV and atom and averaged over about 0.1 eV, is highest (0.41) at −0.85 eV. It stays above half of that from −1.28 to −0.63 eV. Within 1.5 eV of the Fermi level it is lowest (0.014) at the Fermi level.", "The remaining notes are on the crystal's structure and ground state.", "In its magnetic order, a distortion strains the crystal by up to 0.3%, which is averaged out in the structure that is given."]}, "run_times": {"this_property": ["Our DFT code, r²SCAN single point with density of states, 2 runs (32 atoms, 108 k-points, 845-point k-mesh for the density of states, spin-polarised): 82 to 93 s each on 16 vCPUs (AMD EPYC).", "Of these, the runs added for the analysis of the shells used 22 vCPU-minutes.", "Of these, the runs added for the analysis of the Fermi level used 25 vCPU-minutes."]}}